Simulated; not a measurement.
{"formula": "MgZn2Te3", "space_group": "Cc", "property": "point defect", "of": {"defect": "interstitial H"}, "method": {"name": "r²SCAN+rVV10 supercell at one k-point, searched from several starting structures in PBEsol, corrected for its size, and set against HSE06's band edges", "program": "VASP 6.6.1, with our DFT code for the band edges and the permittivity, and pydefect 0.10.1 for the correction", "known_error": "Hydrogen's levels were 0.07 eV from measured ones on average in eight semiconductors; formation energies were 0.5 eV off for Schottky and Frenkel pairs, nearly all in halides, and a like calculation of neutral oxygen vacancies was 0.8 eV off."}, "notes": ["Charges from +1 to −1 were calculated, in a supercell of 48 atoms whose images lie 11.6 Å apart. There, at one mean-value k-point, away from Γ, VASP relaxed eleven defect structures with PBEsol, and then, with r²SCAN+rVV10, the best at each charge that the defect held. A relaxation stops, often at its first step in the second functional, once it is predicted to gain under 4 meV more in the first or 8 meV in the second, and that gain is counted. One that runs out of steps may have up to 50 meV left. The size correction (after Kumagai and Oba) uses a static permittivity of 9.2 to 9.3 by axis.", "H₂ is taken as no richer than at 1000 K and 1 bar, and all else is at 0 K.", "Only its likeliest places were calculated, so a lower one may have been missed. Only the nearest neighbours are listed, so longer bonds may be left out. HSE06 often makes so wide a gap too narrow, by a few tenths of an eV or, in the widest, by over 2 eV, so levels may lie further from one edge or both than is given, and one just inside the true gap may be missed. The edges' error also passes into the formation energies of charged states, and of those with a shallow or localised carrier.", "The remaining notes are on the crystal's structure and ground state.", "The gap in r²SCAN+rVV10 is typically 20 to 30% too narrow, by our tests.", "With spin–orbit coupling a gap in r²SCAN+rVV10 is usually too narrow, so it needn't be nearer the real one than the gap without."], "values": {"host_band_gap_eV": 2.59, "stable_charges": [1, -1], "transition_levels": [{"charges": "+1/-1", "above_valence_band_eV": 1.05, "below_conduction_band_eV": 1.53}], "formation_energy_with_fermi_level_at_valence_band_top_eV": {"+1": 1.0, "0": 2.61, "-1": 3.11}, "formation_energy_with_fermi_level_in_mid_gap_eV": 1.81, "growth_for_these_energies": {"favours_the_defect": "most", "chemical_potentials_from_elements_at_0_K_eV": {"H": -0.71}, "in_equilibrium_with": ["H₂ gas at 1000 K and 1 bar"]}}, "structure": {"cell": {"a": 7.594, "b": 13.187, "c": 7.57, "beta": 109.24}, "sites": [["Mg", "4a", 0, 0.0854, 0], ["Zn", "4a", 0.0005, 0.2537, 0.4993], ["Zn", "4a", 0.0011, 0.417, -0.0005], ["Te", "4a", 0.3681, 0.4094, 0.1139], ["Te", "4a", 0.3702, 0.2424, 0.6284], ["Te", "4a", 0.3875, 0.082, 0.1295]], "relaxed_in": "r²SCAN+rVV10", "starting_structure": "a calculated one from the Alexandria database"}, "ground_state": {"method": "r²SCAN+rVV10", "program": "our DFT code", "energy_above_hull_meV_per_atom": 15, "magnetic_order": "none"}, "notes_on_the_results": {"notes": ["Aligned by the mean electrostatic potential, HSE06's valence-band top lies 0.27 eV below r²SCAN+rVV10's, and its conduction-band bottom 0.15 eV above r²SCAN+rVV10's, whose gap is 2.17 eV with the supercell's settings. These values leave out spin–orbit coupling, which narrows the ground state's gap by 0.25 eV. Unless it is said below, a deep level stays put while those edges move, so its depth changes by that edge's shift.", "The level (+1/−1) takes more than one electron at once (negative U), and there the charge 0 lies 0.56 eV higher.", "At a charge of +1, it has 1 Te at 1.70 Å. At a charge of −1, it has 1 Zn at 1.68 Å and 2 Mg at 2.15 to 2.22 Å, and one Zn atom has moved 1.2 Å towards it."]}, "run_times": {"this_property": ["Our DFT code, r²SCAN single point, 2 runs (12 atoms): 14 s (3×3×3 k-mesh) and 23 s (5×5×5 k-mesh) on 4 vCPUs.", "Our DFT code, r²SCAN single point with band energies, 3 runs (12 atoms): from 13 s (3×3×3 k-mesh, bands at 5 k-points) to 76 s (4×4×4 k-mesh, bands at 4 k-points) on 4 vCPUs, summing to 1.9 min.", "Our DFT code, HSE06 single point with band energies (12 atoms, 3×3×3 k-mesh, bands at 3 k-points): 2.2 min on 16 vCPUs (AMD EPYC).", "Our DFT code, r²SCAN DFPT Γ-point phonons, permittivity and Born charges with their ground state (12 atoms, 36 k-points, 6×6×6 k-mesh for the density and further k-points of its own for the field's response): 9 s on one H100 GPU.", "pydefect, finite-size charge corrections, 11 runs: 2 to 3 s each on 4 vCPUs (Intel Xeon), summing to 24 s.", "Its runs, timed or not, include those on the perfect crystal, and any on an element, but not those behind its hull of competing phases."]}}